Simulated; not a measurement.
{"formula": "ZrOF2", "space_group": "Pca2_1", "property": "orbital make-up of the electronic states", "method": {"name": "r²SCAN+rVV10, with Löwdin's projections of the states", "program": "our DFT code", "known_error": "In our tests on 61 crystals, our DFT code and VASP agreed within 0.05 eV on a centre and 1 point on a share nine times in ten, but another choice of orbitals often changes a share by 10 to 60% of itself, and typically moves a centre by 0.1 eV, or by 0.3 for an early metal's d and 0.7 for a metal's p."}, "notes": ["Our DFT code projects the states on free atoms' orbitals, made orthogonal by Löwdin's method, and our own script averages over energy, so counts and shares are approximate.", "A shell's centre is the mean energy of the middle 80% of its filled states, over all its element's atoms, and its marks are the means around their 10% and 90% points. Its count includes its share of the bonds, so a formally empty shell has one too.", "What a shell has below the lowest energy that is counted, as in the 2s bands of N, O and F, is left out, so its count can be short.", "Energies are from the valence-band top, and states are counted down to −12 eV. A shell may have gaps between its marks, so its centre is a mean and needn't be a level. Weight in a distant band can pull a mark far out, and the centre too.", "The shares of the highest filled and the lowest empty state are means over any states that are degenerate with them. Those within 0.3 eV can differ, since a flatter band nearby can outweigh that state.", "The rest of the states lies in shells that aren't named, such as most elements' outer s, or in no orbital, as between the atoms. Most metals' empty p shells aren't projected on, so their neighbours' counts and shares take in part of that weight.", "The remaining notes are on the crystal's structure and ground state.", "The gap of a halide in r²SCAN+rVV10 is typically 25 to 35% too narrow, by our tests."], "structure": {"cell": {"a": 5.267, "b": 7.444, "c": 4.997}, "sites": [["Zr", "4a", 0.0247, 0.1815, 0], ["O", "4a", 0.1449, 0.0388, 0.3427], ["F", "4a", 0.1831, 0.3361, 0.6978], ["F", "4a", 0.2063, 0.7037, 0.7941]], "relaxed_in": "r²SCAN+rVV10", "starting_structure": "a calculated one from the Open Quantum Materials Database"}, "values": {"filled_shells": {"Zr 4d": {"electrons_per_atom": 1.6, "centre_eV": -3.98, "lower_mark_eV": -5.1, "upper_mark_eV": -1.7}, "O 2p": {"electrons_per_atom": 4.9, "centre_eV": -2.02, "lower_mark_eV": -4.3, "upper_mark_eV": -0.5}, "F 2p": {"electrons_per_atom": 5.5, "centre_eV": -3.64, "lower_mark_eV": -5.0, "upper_mark_eV": -2.1}}, "shares_within_0.3_eV_of_the_valence_band_top_percent": {"O 2p": 91, "F 2p": 4, "Zr 4d": 3, "the rest": 2}, "shares_within_0.3_eV_of_the_conduction_band_bottom_percent": {"Zr 4d": 89, "F 2p": 5, "O 2p": 3, "the rest": 3}, "shares_of_the_highest_filled_state_percent": {"O 2p": 94, "F 2p": 4, "Zr 4d": 1, "the rest": 1}, "shares_of_the_lowest_empty_state_percent": {"Zr 4d": 89, "F 2p": 6, "O 2p": 2, "the rest": 3}}, "ground_state": {"method": "r²SCAN+rVV10", "program": "our DFT code", "energy_above_hull_meV_per_atom": 52, "magnetic_order": "none"}, "run_times": {"this_property": ["Our DFT code, r²SCAN+rVV10 single point with density of states (16 atoms, 100 k-points, 968-point k-mesh for the density of states): 38 s on 16 vCPUs (AMD EPYC)."]}}